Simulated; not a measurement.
{"material": "amorphous In₉₁Zn₉ oxide", "family": "amorphous oxide semiconductors", "design": {"base": "In", "second": "Zn", "second_percent": 9, "third": null, "third_percent": 0, "fourth": null, "fourth_percent": 0}, "nominal_atomic_percent": {"In": 37.07, "O": 59.27, "Zn": 3.67}, "method": "One cell of this glass, which learned potentials quenched from the melt and DFT then relaxed. One cell's values scatter about the glass's. Springs kept the hot anions from pairing. So fast a quench leaves more disorder than a real glass has, and the composition may really crystallise or unmix. VASP then calculated the cells in r²SCAN+rVV10 at one k-point, without spin. A cell counts as relaxed if no force is over 0.15 eV/Å. A learned potential proposes how the ions follow a strain or a field, and directions in which it slides are pinned. That can leave one cell's modulus a fifth too high. The moduli are Voigt's averages, an upper bound. Neighbours are counted within 1.32 times the cation's usual distance to its three nearest anions, and their means are over the cations. The mean bond length averages each kind of bond's median. The formation energy is from the elements' crystals and molecules, whose runs had their own cutoff and k-meshes, with no correction. The electrons' responses are plain r²SCAN's. ε∞ is from our DFT code, by perturbation theory on a 3×3×3 mesh, with the cells as VASP had relaxed them. The ions' part of κ is VASP's, with Born charges from a finite field at one k-point. The spectrum is VASP's, of independent electrons on a 3×3×3 mesh, with the empty bands raised by HSE06's shift. Tauc's line is fitted where α is 30,000 to 200,000 per cm, and no gap is given where it ends well below the cells' lowest transitions. The index is at 633 nm, from our DFT code's ε∞, with that spectrum's dispersion.", "check_against_measurements": {"summary": "Against measurements on dense films and bulk glasses of oxides and oxynitrides, this method's mean error, and its root-mean-square error in a change, were: density 1% low and 5% (45 cases); Young's modulus 18% low and 21% (29 cases); index 1% high and 3% (34 cases); dielectric constant κ 3% low and 37% (76 cases); Tauc gap 13% low and 23% (31 cases, and 1 with no value). Over amorphous materials of all sorts, they were 1% high and 2% for 50 bond lengths, and 1% high and 13% for 53 coordination numbers. No formation energy or thermal conductivity was compared. Those cases had ε∞ from VASP's finite field at one k-point, so the index and κ with our DFT code's ε∞ haven't been compared with measurements.", "properties": {"density": {"bar": "met", "least_change_taken_as_resolved": "12%"}, "Young's modulus": {"bar": "missed, with an error in a change of 21% (23% among films), against a bar of 11% and 64% for predicting no change", "least_change_taken_as_resolved": "26%"}, "refractive index": {"bar": "missed, with an error in a change of 4.1% among films, against a bar of 3.5% and 19% for predicting no change", "least_change_taken_as_resolved": "7%"}, "dielectric constant κ": {"bar": "missed, with an error in a change of 37% (45% among films), against a bar of 15% and 90% for predicting no change", "least_change_taken_as_resolved": "57%"}, "mean bond length": {"bar": "missed, with an error in a change of 2.7% among films, against a bar of 2% and 22% for predicting no change", "least_change_taken_as_resolved": "4%"}, "mean coordination number": {"bar": "missed, with an error in a change of 13% (15% among films), against a bar of 10% and 69% for predicting no change", "least_change_taken_as_resolved": "17%"}}}, "atoms_in_the_cell": {"In": 38, "O": 61, "Zn": 4}, "density_g_per_cm3": 6.902, "youngs_modulus_gpa": 128.923, "mean_coordination": 5.548, "mean_bond_length_angstrom": 2.153, "formation_energy_ev_per_atom": -1.791, "static_dielectric_constant": 14.313, "refractive_index": 2.22, "bulk_modulus_gpa": 127.946, "shear_modulus_gpa": 48.392, "electronic_dielectric_constant": 4.575, "hse06_gap_between_levels_at_gamma_ev": 1.983, "failures": [], "structure_from_the_learned_potential": {"cubic_cell_side_angstrom": 11.068, "positions_angstrom": {"In": [[2.402, 7.543, 9.91], [5.563, 0.23, 2.628], [9.422, 3.388, 6.252], [5.893, 3.351, 0.258], [2.527, 2.266, 10.927], [1.008, 6.916, 6.377], [9.474, 6.224, 4.012], [10.98, 3.002, 1.567], [6.717, 9.932, 8.31], [7.733, 0.622, 0.322], [0.841, 6.091, 1.812], [9.075, 0.301, 3.515], [1.085, 4.192, 4.634], [3.265, 4.562, 8.118], [4.037, 2.626, 5.175], [6.766, 3.236, 8.3], [1.754, 10.26, 8.191], [6.917, 1.11, 5.869], [1.336, 0.842, 4.938], [8.663, 5.698, 0.122], [10.917, 10.706, 0.319], [4.539, 7.712, 7.409], [7.892, 6.5, 7.951], [10.211, 8.548, 9.253], [3.888, 10.044, 5.271], [0.73, 9.179, 3.453], [8.594, 8.59, 1.639], [3.53, 4.234, 2.174], [6.724, 8.472, 4.931], [5.613, 6.641, 10.389], [9.658, 9.256, 6.064], [0.237, 5.101, 9.491], [1.023, 2.427, 7.763], [4.284, 10.179, 10.45], [6.439, 4.74, 5.368], [3.843, 8.553, 2.152], [6.522, 5.999, 2.356], [3.719, 6.262, 4.669]], "O": [[1.83, 3.559, 9.36], [10.11, 4.154, 11.014], [4.088, 6.282, 8.906], [4.1, 10.502, 1.401], [3.423, 9.057, 8.702], [9.374, 1.791, 2.041], [7.094, 5.246, 9.574], [1.824, 8.008, 2.157], [2.482, 5.171, 6.062], [5.54, 9.339, 6.495], [7.939, 10.346, 5.119], [0.941, 6.51, 10.876], [5.535, 6.555, 5.858], [10.757, 4.533, 3.044], [8.809, 9.816, 8.009], [7.197, 7.192, 0.674], [2.303, 2.521, 4.015], [6.599, 1.829, 1.748], [6.376, 7.851, 8.673], [7.4, 2.451, 10.148], [1.713, 4.025, 1.096], [0.235, 8.706, 7.385], [0.946, 1.309, 0.783], [9.527, 0.899, 10.297], [4.966, 5.198, 0.839], [10.685, 10.7, 4.824], [4.109, 8.063, 0.049], [4.738, 4.28, 4.015], [4.768, 6.883, 2.994], [7.813, 7.592, 3.393], [7.836, 4.641, 6.969], [9.273, 9.369, 10.888], [2.247, 5.502, 3.341], [6.322, 10.514, 10.281], [7.585, 10.459, 2.113], [4.125, 2.525, 1.103], [0.248, 0.593, 8.081], [1.505, 6.276, 8.297], [10.558, 5.263, 5.691], [2.341, 10.4, 3.842], [9.556, 6.567, 9.294], [4.823, 3.298, 9.187], [5.103, 0.891, 4.622], [8.348, 1.888, 7.379], [2.981, 7.949, 5.837], [7.779, 4.917, 3.861], [0.247, 2.517, 5.772], [10.302, 9.961, 2.239], [0.967, 9.395, 10.043], [7.517, 4.388, 1.341], [5.905, 0.705, 7.692], [3.059, 2.676, 7.083], [3.097, 0.662, 9.563], [9.823, 6.752, 1.803], [8.296, 2.162, 4.591], [10.337, 3.575, 8.3], [2.612, 0.094, 6.491], [8.332, 7.576, 6.181], [10.882, 7.781, 4.724], [5.177, 9.412, 3.706], [5.779, 3.044, 6.338]], "Zn": [[4.265, 1.548, 8.239], [7.961, 3.057, 2.767], [9.418, 0.579, 8.336], [9.328, 2.799, 9.857]]}}, "structure_relaxed_by_dft": {"cubic_cell_side_angstrom": 11.045, "positions_angstrom": {"In": [[2.396, 7.532, 9.898], [5.514, 0.274, 2.601], [9.402, 3.375, 6.236], [5.881, 3.347, 0.261], [2.535, 2.249, 10.899], [1.015, 6.907, 6.362], [9.457, 6.214, 4.003], [10.973, 2.987, 1.568], [6.706, 9.909, 8.301], [7.729, 0.622, 0.329], [0.845, 6.076, 1.806], [9.043, 0.299, 3.505], [1.08, 4.187, 4.632], [3.272, 4.545, 8.11], [4.019, 2.634, 5.173], [6.747, 3.222, 8.292], [1.749, 10.23, 8.16], [6.895, 1.099, 5.855], [1.332, 0.847, 4.903], [8.65, 5.687, 0.119], [10.901, 10.682, 0.315], [4.533, 7.695, 7.394], [7.865, 6.485, 7.929], [10.193, 8.522, 9.237], [3.889, 10.039, 5.259], [0.724, 9.162, 3.439], [8.57, 8.576, 1.629], [3.508, 4.169, 2.196], [6.703, 8.461, 4.9], [5.593, 6.625, 10.381], [9.639, 9.235, 6.05], [0.242, 5.087, 9.466], [1.022, 2.407, 7.751], [4.269, 10.161, 10.421], [6.433, 4.719, 5.361], [3.83, 8.562, 2.156], [6.501, 5.983, 2.357], [3.716, 6.254, 4.655]], "O": [[1.828, 3.548, 9.344], [10.099, 4.144, 10.997], [4.083, 6.264, 8.895], [4.054, 10.511, 1.382], [3.421, 9.037, 8.676], [9.364, 1.785, 2.041], [7.069, 5.224, 9.555], [1.824, 7.986, 2.154], [2.495, 5.153, 6.051], [5.532, 9.32, 6.473], [7.92, 10.324, 5.107], [0.932, 6.501, 10.852], [5.526, 6.531, 5.858], [10.73, 4.514, 3.041], [8.792, 9.783, 7.992], [7.178, 7.179, 0.671], [2.307, 2.53, 3.968], [6.598, 1.843, 1.755], [6.361, 7.836, 8.665], [7.389, 2.436, 10.131], [1.719, 4.014, 1.081], [0.24, 8.69, 7.367], [0.962, 1.294, 0.795], [9.523, 0.901, 10.278], [4.934, 5.18, 0.859], [10.663, 10.68, 4.811], [4.102, 8.053, 0.061], [4.743, 4.271, 4.004], [4.782, 6.908, 3.012], [7.803, 7.576, 3.382], [7.823, 4.625, 6.958], [9.243, 9.356, 10.856], [2.245, 5.487, 3.339], [6.305, 10.505, 10.266], [7.555, 10.439, 2.108], [4.127, 2.479, 1.113], [0.242, 0.577, 8.059], [1.512, 6.265, 8.28], [10.537, 5.255, 5.689], [2.343, 10.382, 3.821], [9.533, 6.545, 9.268], [4.804, 3.279, 9.191], [5.081, 0.904, 4.612], [8.32, 1.876, 7.361], [2.973, 7.942, 5.819], [7.769, 4.906, 3.857], [0.252, 2.505, 5.752], [10.273, 9.942, 2.231], [0.975, 9.374, 10.027], [7.504, 4.386, 1.332], [5.881, 0.694, 7.677], [3.046, 2.674, 7.066], [3.068, 0.653, 9.529], [9.807, 6.74, 1.796], [8.273, 2.164, 4.588], [10.317, 3.564, 8.273], [2.603, 0.109, 6.47], [8.313, 7.555, 6.158], [10.862, 7.765, 4.713], [5.169, 9.427, 3.681], [5.758, 3.037, 6.344]], "Zn": [[4.243, 1.531, 8.211], [7.961, 3.066, 2.764], [9.389, 0.573, 8.322], [9.315, 2.795, 9.838]]}}, "run_times": ["melt and quench on the learned potential PET-MAD-S 1.6, 5 runs (98 to 103 atoms): 2,167 to 8,448 s each on 16 vCPUs (AMD EPYC, Intel Xeon).", "melt and quench on the learned potential PET-MAD-S 1.6 (101 atoms): 14,537 s on 4 vCPUs (AMD EPYC).", "r²SCAN response to a field in our DFT code, 4 runs (98 to 103 atoms): 30 to 35 s each on one H100."]}